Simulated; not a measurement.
{"formula": "Ni3PdPt12", "space_group": "P4/mmm", "property": "relaxed structure and formation energy", "method": {"name": "r²SCAN", "program": "dft", "known_error": "On magnetic metals in our tests, it missed measured formation enthalpies by 0.08 eV per atom and volumes by 2% on average. Its competing phases and elements may have used any of our builds. Put on one zero, their energies agreed within 0.13 meV per atom in nine of ten, but about one magnetic run in fifty ended in another state."}, "notes": ["A learned potential took the relaxation's first steps, and DFT finished it. No distortion of lower symmetry was looked for, except any that an order of spins or orbitals brings, so the crystal may be unstable against one.", "The values with spin–orbit coupling rest on a further run, with no atom moved and the spins started along c. All the others leave it out.", "The hull is built from a list of measured and predicted phases of these elements, in the same method. Most of those were relaxed by a learned potential and then loosely by DFT, which in a few left the potential's cell as it was.", "In our tests the cohesive energies of 22 transition metals missed by 0.4 eV per atom on average, and a compound carries its elements' errors in proportion.", "The states at the Fermi level are averaged over about 0.1 eV.", "A label such as Ni1 counts that element's sites, in the structure's order.", "The formation energy is relative to ferromagnetic fcc Ni, fcc Pd (ferromagnetic in r²SCAN, unlike the real metal; the moments lower that metal by about 10 meV per Pd atom) and fcc Pt.", "Our list of phases has no other structure of this formula, so none was compared.", "r²SCAN can give a metal moments that are too large, or that the real one lacks, and can choose the wrong order."], "caution": "Some of these results are doubtful; see the notes after them.", "values": {"formation_energy_eV_per_atom": -0.074, "energy_above_hull_meV_per_atom": 10, "cohesive_energy_eV_per_atom": 5.46, "band_gap_eV": 0.0, "states_at_fermi_level_per_eV_per_atom": 1.29, "unenhanced_sommerfeld_coefficient_mJ_per_K2_per_mol_of_atoms": 3.04, "density_g_per_cm3": 18.76, "volume_Å3_per_atom": 14.51, "magnetic_order": "antiferromagnetic", "kind_of_order_is_decided_in_this_method": false, "net_moment_μB_per_formula_unit": 0.0, "formation_energy_with_spin_orbit_eV_per_atom": -0.066, "band_gap_with_spin_orbit_eV": 0.0, "states_at_fermi_level_with_spin_orbit_per_eV_per_atom": 1.35, "dimensions_of_bonding": 3, "is_polar": false, "nearest_neighbours_Å": {"Ni–Pt": 2.71, "Pt–Pt": 2.71, "Pd–Pt": 2.74}, "neighbours": {"Ni1 and Ni2": "12 Pt at 2.71 to 2.74 Å [cuboctahedron]", "Pd": "12 Pt (4 at 2.74 and 8 at 2.80 Å) [cuboctahedron]", "Pt1, Pt3 and Pt4": "8 Pt at 2.71 to 2.74 Å and 4 Ni at 2.72 to 2.74 Å [cuboctahedron]", "Pt2": "4 Pd at 2.74 Å and 8 Pt at 2.80 Å [cuboctahedron]", "Pt5": "2 Ni at 2.71 Å, 8 Pt (2 at 2.71, 4 at 2.74 and 2 at 2.80 Å) and 2 Pd at 2.80 Å [cuboctahedron]"}, "shortest_distances_of_other_pairs_Å": {"Ni–Ni": 3.83, "Pd–Pd": 3.87, "Ni–Pd": 3.92}, "lowest_mixture_of_other_formulas": [{"formula": "Ni2Pt7", "space_group": "P-31m", "share_of_atoms": 0.75, "formation_energy_eV_per_atom": -0.093, "structure_is_from": "Alexandria"}, {"formula": "PdPt3", "space_group": "Cmmm", "share_of_atoms": 0.167, "formation_energy_eV_per_atom": -0.03, "structure_is_from": "Alexandria"}, {"formula": "NiPdPt2", "space_group": "P4/mmm", "share_of_atoms": 0.083, "formation_energy_eV_per_atom": -0.12, "structure_is_from": "Alexandria"}], "energy_above_that_mixture_meV_per_atom": 10}, "structure": {"cell": {"a": 3.871, "c": 15.498}, "sites": [["Ni", "1a", 0, 0, 0], ["Ni", "2g", 0, 0, 0.2472], ["Pd", "1b", 0, 0, 0.5], ["Pt", "1c", 0.5, 0.5, 0], ["Pt", "1d", 0.5, 0.5, 0.5], ["Pt", "2h", 0.5, 0.5, 0.2468], ["Pt", "4i", 0, 0.5, 0.124], ["Pt", "4i", 0, 0.5, 0.3693]], "relaxed_in": "r²SCAN", "before_relaxation": {"source": "a calculated one from the Alexandria database", "space_group": "P4/mmm", "cell": {"a": 3.898, "c": 15.681}, "sites": [["Ni", "1a", 0, 0, 0], ["Ni", "2g", 0, 0, 0.2465], ["Pd", "1b", 0, 0, 0.5], ["Pt", "1c", 0.5, 0.5, 0], ["Pt", "1d", 0.5, 0.5, 0.5], ["Pt", "2h", 0.5, 0.5, 0.2465], ["Pt", "4i", 0, 0.5, 0.1234], ["Pt", "4i", 0, 0.5, 0.3694]]}}, "notes_on_the_results": {"notes": ["The magnetic order is undecided, since the lowest states are too close to rank with confidence."]}, "run_times": {"relaxation_and_ground_state": ["The learned potential PET-OMat, first guess at the structure, which DFT may not use (16 atoms): 13 s on 4 vCPUs (AMD EPYC).", "r²SCAN single point, 3 runs (16 atoms, spin-polarised): from 79 s (36 k-points) to 3.5 min (200 k-points, light settings) on 4 vCPUs (Intel Xeon), summing to 7.8 min.", "r²SCAN single point, 13 runs (spin-polarised): from 27 s (32 atoms, 100 k-points, light settings) to 2.6 min (32 atoms, 128 k-points, light settings) on 16 vCPUs, summing to 17 min.", "r²SCAN single point (64 atoms, 64 k-points, spin-polarised, light settings): 3.8 min on 32 vCPUs (AMD EPYC).", "r²SCAN relaxation, 3 runs (16 atoms, spin-polarised, 4 steps): from 78 s (196 k-points) to 14 min (1,152 k-points) on 16 vCPUs, summing to 19 min.", "r²SCAN single point (16 atoms, 243 k-points, light settings): 29 s on 4 vCPUs (Intel Xeon).", "r²SCAN single point, 4 runs (32 atoms, spin-polarised): from 22 s (100 k-points, light settings) to 1.9 min (576 k-points) on 16 vCPUs (AMD EPYC), summing to 3.1 min.", "r²SCAN single point with band energies (32 atoms, 576 k-points, bands at 65 k-points, spin-polarised): 2.4 min on 16 vCPUs (Intel Xeon).", "r²SCAN single point with density of states (32 atoms, 49 k-points, 392-point k-mesh for the density of states, spin-polarised): 59 s on 16 vCPUs (Intel Xeon).", "r²SCAN+SOC single point with density of states (32 atoms, 49 k-points, 392-point k-mesh for the density of states): 7.6 min on 16 vCPUs (Intel Xeon).", "Together these used 16 vCPU-hours."]}}